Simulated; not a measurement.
{"formula": "Zn3Sb2", "space_group": "C2/m", "property": "surface energy and work function", "of": {"face": "(1 1 0)", "termination": "Sb, with Zn at 0.12 Å beneath it as cut"}, "method": {"name": "r²SCAN+rVV10 on a slab", "program": "our DFT code", "known_error": "In our r²SCAN tests, work functions were 0.2 eV too low on average and up to 0.7 (37 faces of 16 crystals), and five elements' mean surface energies within 21% of measurement; compounds' are untested."}, "notes": ["The surface stress is rough: in our test on one face of a metal, it went from 0.8 to 1.9 N/m with the mesh and the thickness.", "The cut breaks 10.2 Zn–Sb (2.57 to 2.93 Å) and 1.7 Zn–Zn (2.79 Å) bonds per nm², for the two new faces together.", "The slab is bare and stoichiometric. A learned potential (PET-OMat) chose its cut and starting positions, from which r²SCAN+rVV10 relaxed it. A reconstruction may have been missed, and no other thickness was tried.", "The values leave out spin–orbit coupling."], "caution": "Some of these results are doubtful; see the notes after them.", "structure": {"cell": {"a": 16.453, "b": 4.404, "c": 7.574, "beta": 115.76}, "sites": [["Zn", "4i", 0.0398, 0, 0.3827], ["Zn", "4i", 0.2109, 0, 0.547], ["Zn", "4i", 0.3622, 0, 0.0239], ["Sb", "4i", 0.1382, 0, 0.8018], ["Sb", "4i", 0.3894, 0, 0.7106]], "relaxed_in": "r²SCAN+rVV10", "starting_structure": "a calculated one from the Open Quantum Materials Database", "slab": {"atoms": 30, "thickness_A": 12.7, "surface_cell": {"a": 7.57, "b": 8.52, "gamma": 114.8}}}, "values": {"surface_energy_J_per_m2": 0.49, "work_function_eV": null, "tensile_surface_stress_averaged_over_directions_N_per_m": 0.4, "outer_atoms_move_out_from_slab_middle_A": {"Sb": -0.04}}, "ground_state": {"method": "r²SCAN+rVV10", "program": "our DFT code", "energy_above_hull_meV_per_atom": 23, "magnetic_order": "none"}, "notes_on_the_results": {"notes": ["The crystal has next to no gap, but the slab has one of 0.60 eV, and its Fermi level is taken at the middle of that. So its levels are unreliable, and aren't given as values.", "Relaxing moves Zn atoms by up to 1.0 Å, so the values are of a face that has rearranged, and may no longer end as it was cut.", "The remaining notes are on the crystal's structure and ground state.", "Only estimates put some other structures of this formula higher, so one may still be lower. They rest partly on stored DFT results in ABINIT's r²SCAN and our DFT code's r²SCAN, shifted by a fit to the scale of our DFT code's r²SCAN+rVV10, and partly on a structure that a learned potential relaxed, and DFT didn't.", "The ground state's bands, in r²SCAN+rVV10, touch or overlap only slightly, and that functional can close a real gap."]}, "run_times": {"this_property": ["The learned potential PET-OMat, first guess at the structure, which DFT may not use (10 atoms): 9 s on 4 vCPUs (AMD EPYC).", "The learned potential PET-OMat, screening and relaxations of candidate slabs, 3 runs (at most 112 atoms): from 56 s (1 face) to 5.4 min (15 faces) on 16 vCPUs (AMD EPYC), summing to 7.5 min.", "Our DFT code, r²SCAN+rVV10 relaxation in a fixed cell, 4 runs (cell with vacuum): from 29 s (20 atoms, 45 k-points, 6 steps) to 92 s (30 atoms, 25 k-points, 11 steps) on 16 vCPUs (AMD EPYC), summing to 3.4 min.", "Our DFT code, r²SCAN+rVV10 single point, 7 runs: from 30 s (10 atoms, 896 k-points) to 56 s (30 atoms, 56 k-points, cell with vacuum) on 16 vCPUs (AMD EPYC), summing to 4.5 min.", "Our DFT code, r²SCAN+rVV10 single point with band energies, 2 runs (cell with vacuum): 60 s (20 atoms, 91 k-points, bands at 32 k-points) and 74 s (30 atoms, 56 k-points, bands at 20 k-points) on 16 vCPUs (AMD EPYC).", "Together these used 4.7 vCPU-hours.", "These runs were for 4 cuts of its faces together."]}}